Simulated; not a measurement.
{"formula": "BaThF6", "space_group": "P-1", "property": "electric field gradients and quadrupole couplings", "method": {"name": "r²SCAN", "program": "dft", "known_error": "In our tests on 74 crystals, 83 quadrupole couplings of various elements lay typically 10% from the measured ones, and within 25% four times in five, though small ones can be far off."}, "notes": ["The gradients are for atoms at rest. Vzz is the tensor's principal value of largest size. A coupling is the size of eQVzz/h, for the isotope's tabulated quadrupole moment Q (Stone, IAEA, INDC(NDS)-0833, 2021). A site's number counts its element's sites in the structure's order.", "Spin–orbit coupling is left out, which can move the gradients at and beside Th. In our tests it moved some heavy elements' by next to nothing, and Bi's in Bi₂Se₃ by over half.", "We haven't compared a gradient at Th1 and Th2 with measurement, so the known error doesn't cover it.", "The remaining notes are on the crystal's structure and ground state.", "The gap of a halide in r²SCAN is typically 25 to 35% too narrow, by our tests.", "With spin–orbit coupling a gap in r²SCAN is usually too narrow, so it needn't be nearer the real one than the gap without."], "caution": "Some of these results are doubtful; see the notes after them.", "values": {"sites": {"Ba1": {"Vzz_1e21_V_per_m2": 2.38, "asymmetry": 0.66, "Vzz_axis": "at 53° to its shortest bond (to F)", "isotope": "137Ba", "quadrupole_coupling_size_MHz": 13.6, "highest_NQR_line_MHz": 7.26}, "Ba2": {"Vzz_1e21_V_per_m2": 6.14, "asymmetry": 0.96, "Vzz_axis": "at 54° to its shortest bond (to F)", "isotope": "137Ba", "quadrupole_coupling_size_MHz": 35.0, "highest_NQR_line_MHz": 20.0}, "Th1": {"Vzz_1e21_V_per_m2": 32.7, "asymmetry": 0.55, "isotope": "229Th", "quadrupole_coupling_size_MHz": 2458, "highest_NQR_line_MHz": 700}, "Th2": {"Vzz_1e21_V_per_m2": 13.8, "asymmetry": 0.45, "isotope": "229Th", "quadrupole_coupling_size_MHz": 1041, "highest_NQR_line_MHz": 301}, "F1": {"Vzz_1e21_V_per_m2": 5.62, "asymmetry": 0.52}, "F2": {"Vzz_1e21_V_per_m2": 5.28, "asymmetry": 0.4}, "F3": {"Vzz_1e21_V_per_m2": 2.04, "asymmetry": 0.64}, "F4": {"Vzz_1e21_V_per_m2": 2.22, "asymmetry": 0.42}, "F5": {"Vzz_1e21_V_per_m2": -2.7, "asymmetry": 0.35}, "F6": {"Vzz_1e21_V_per_m2": -2.04, "asymmetry": 0.99}, "F7": {"Vzz_1e21_V_per_m2": 3.23, "asymmetry": 0.45}, "F8": {"Vzz_1e21_V_per_m2": 4.91, "asymmetry": 0.24}, "F9": {"Vzz_1e21_V_per_m2": -3.3, "asymmetry": 0.67}, "F10": {"Vzz_1e21_V_per_m2": 1.39, "asymmetry": 0.68}, "F11": {"Vzz_1e21_V_per_m2": -2.39, "asymmetry": 0.9}, "F12": {"Vzz_1e21_V_per_m2": -3.63, "asymmetry": 0.41}, "F13": {"Vzz_1e21_V_per_m2": -2.56, "asymmetry": 0.74}}}, "structure": {"cell": {"a": 7.614, "b": 8.695, "c": 8.922, "alpha": 100.33, "beta": 96.49, "gamma": 113.92}, "sites": [["Ba", "2i", 0.2053, 0.2389, 0.4527], ["Ba", "2i", 0.2167, 0.6981, 0.2404], ["Th", "2i", 0.2519, 0.2207, 0.9206], ["Th", "2i", 0.3174, 0.728, 0.7255], ["F", "1a", 0, 0, 0], ["F", "1e", 0.5, 0.5, 0], ["F", "2i", 0.0047, 0.0922, 0.7012], ["F", "2i", 0.0194, 0.3997, 0.3084], ["F", "2i", 0.0715, 0.3622, 0.9966], ["F", "2i", 0.1737, 0.8003, 0.524], ["F", "2i", 0.211, 0.4359, 0.7359], ["F", "2i", 0.2494, 0.9485, 0.8461], ["F", "2i", 0.3627, 0.2858, 0.1946], ["F", "2i", 0.3853, 0.5989, 0.5051], ["F", "2i", 0.409, 0.2335, 0.7142], ["F", "2i", 0.4162, 0.7703, 0.9956], ["F", "2i", 0.4197, 0.0477, 0.3134]], "relaxed_in": "r²SCAN", "starting_structure": "a guess, made by putting other elements into another crystal's structure, and relaxing or resizing it with learned potentials"}, "ground_state": {"method": "r²SCAN", "program": "dft", "energy_above_hull_meV_per_atom": 0, "magnetic_order": "none"}, "notes_on_the_results": {"notes": ["Where the asymmetry is near 1, Vzz's sign and axis say little."]}, "run_times": {"this_property": ["r²SCAN single point with electric field gradients (32 atoms, 96 k-points): 32 s on 16 vCPUs (Intel Xeon)."]}}